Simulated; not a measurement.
{"formula": "CuNbS3", "space_group": "Pnma", "property": "point defect", "of": {"defect": "interstitial Nb"}, "method": {"name": "r²SCAN supercell at one k-point, searched from several starting structures in PBEsol, corrected for its size, and set against HSE06's band edges", "program": "VASP 6.6.1, with our DFT code for the band edges and the permittivity, and pydefect 0.10.1 for the correction"}, "notes": ["Charges from +5 to −1 were calculated, in a supercell of 60 atoms whose images lie 9.5 Å apart. There, at one mean-value k-point, away from Γ, VASP relaxed 21 defect structures with PBEsol, and then, with r²SCAN, the best at each charge that the defect held. A relaxation stops, often at its first step in the second functional, once it is predicted to gain under 4 meV more in the first or 8 meV in the second, and that gain is counted. One that runs out of steps may have up to 50 meV left. The size correction (after Kumagai and Oba) uses a static permittivity of 9 to 55 by axis, from our DFT code's perturbation theory with r²SCAN. That functional gives this crystal a direct gap of only 0.54 eV, so the permittivity is a rough one, from a coarse k-mesh that avoids the points of high symmetry.", "The remaining notes are on the crystal's structure and ground state.", "r²SCAN puts Cu's and Ag's filled d levels too high, so such a compound's gap is typically 0.6 to 1.1 eV too narrow, and can close."], "caution": "Some of these results are doubtful; see the notes after them.", "structure": {"cell": {"a": 9.542, "b": 3.512, "c": 11.926}, "sites": [["Cu", "4c", 0.2287, 0.25, 0.2132], ["Nb", "4c", 0.3944, 0.25, 0.8657], ["S", "4c", 0.277, 0.25, 0.3988], ["S", "4c", 0.4182, 0.25, 0.0986], ["S", "4c", 0.4157, 0.25, 0.6748]], "relaxed_in": "r²SCAN", "starting_structure": "a calculated one from the Open Quantum Materials Database"}, "values": {"host_band_gap_eV": 1.01, "stable_charges": [5, 4, 3, 1], "further_charges_may_be_stable": true, "transition_levels": [{"charges": "+5/+4", "above_valence_band_eV": 0.25, "below_conduction_band_eV": 0.76}, {"charges": "+4/+3", "above_valence_band_eV": 0.52, "below_conduction_band_eV": 0.49}, {"charges": "+3/+1", "above_valence_band_eV": null, "below_conduction_band_eV": null}], "formation_energy_with_fermi_level_at_valence_band_top_eV": {"+5": -0.68, "+4": -0.42, "+3": 0.1, "+2": 0.92, "+1": null}, "formation_energy_with_fermi_level_in_mid_gap_eV": 1.6, "growth_for_these_energies": {"favours_the_defect": "most", "chemical_potentials_from_elements_at_0_K_eV": {"Nb": -3.13}, "in_equilibrium_with": ["solid Cu₃NbS₄ from the Materials Project", "solid CuNb₂S₄ from our own calculations"]}, "opposite_growth": {"chemical_potentials_from_elements_at_0_K_eV": {"Nb": -3.86}, "in_equilibrium_with": ["elemental S", "solid Cu₃NbS₄ from the Materials Project"], "adds_to_formation_energy_eV": 0.73}, "unpaired_electrons": {"+5": 0, "+4": 1, "+3": 2}, "capture_of_a_carrier": {"charge_before": 3, "captures": "hole", "zero_phonon_line_eV": 0.52, "relaxation_energy_eV": 0.27, "mean_phonon_energy_meV": null, "huang_rhys_factor": null, "classical_barrier_to_nonradiative_capture_eV": null, "emission_peak_if_radiative_eV": null, "emission_width_at_300_K_eV": null}}, "ground_state": {"method": "r²SCAN", "program": "our DFT code", "energy_above_hull_meV_per_atom": 0, "magnetic_order": "none"}, "notes_on_the_results": {"notes": ["Aligned by the mean electrostatic potential, HSE06's valence-band top lies 0.43 eV below r²SCAN's, and its conduction-band bottom 0.09 eV above r²SCAN's, whose gap is 0.50 eV with the supercell's settings. Unless it is said below, a deep level stays put while those edges move, so its depth changes by that edge's shift.", "The level (+3/+1) isn't given: a further electron may well be held like the one before it, but this method can't show how deeply. It isn't known whether the defect can turn negative.", "At a charge of +3, with two unpaired electrons and 57% of the atoms' spin on one Nb, it has 6 S at 2.55 to 2.67 Å and 1 Cu at 2.99 Å. At a charge of +2, with three unpaired electrons and 47% of the atoms' spin on one Nb, it has 6 S at 2.57 to 2.69 Å and 1 Cu at 2.99 Å. At a charge of +4, with one unpaired electron and 62% of the atoms' spin on one Nb, it has 6 S at 2.54 to 2.63 Å and 1 Cu at 3.01 Å. At a charge of +5, it has 6 S at 2.51 to 2.60 Å and 1 Cu at 3.02 Å.", "From its element at 0 K, whatever else that would form, it costs 3.13 eV less.", "At a charge of +3 the defect can capture a hole from the valence-band top, which frees 0.52 eV. The atoms then move, by 1.2 amu^½ Å in mass-weighted distance, and give 0.27 eV to phonons, so the emission peaks at 0.26 eV. Of that relaxation, 0.22 eV is the correction for the cell's size, mostly for the ions' polarisation beyond it. The motion and its forces are only those within the cell. They relax too little within the cell for the phonons' energy to be told from noise, but by a classical estimate the band is 0.28 eV wide at half its height at 300 K. As it came, that energy is 36 meV, for a Huang–Rhys factor of 7.5, which is only for information. The two states' parabolas cross 0.06 eV up, which is the classical barrier to capture without light. Any error in HSE06's gap passes into these energies. With so little relaxation the barrier can't be told from noise either. By these energies so much of what the capture frees goes to phonons that it would hardly give light, so its peak and width are only for information. In our tests in GaN, this method's emission peaks were 0.15 to 0.9 eV too low.", "Where Nb has a partly filled d or f shell, its levels are less sure, since r²SCAN misplaces such a shell. At a charge of +1 a state with two unpaired electrons lay lowest in PBEsol, but had some of its charge in a band. So the one that was kept, with no unpaired electrons, may be an excited state, and that charge more stable than it seems. That near the valence-band top, and at so high a charge, (+5/+4) may not lie in the gap at all, given the error of the correction for the cell's size. At a charge of +5 the correction for the cell's size is 1.3 eV. It takes the charge as a point, and hasn't been tested here at so high a charge, so what rests on that state is less sure than usual. Not every starting structure settled in the search for a distortion that traps an electron at a charge of +5, so a lower state at a charge of +4 may have been missed.", "These further numbers aren't settled. By r²SCAN's own states, at +5, +4, +3, +2, +1 and −1, (+2/+1) lies 0.41 eV inside the conduction band. A carrier in a wide orbital is counted from its band edge there, and moves with it from r²SCAN to HSE06. The energy of so spread an electron depends on the cell. At its one k-point, the perfect crystal's lowest empty level lies 0.10 eV above the conduction-band bottom.", "Whether a charge more negative than +1 is stable isn't known, since that turns on an energy that this method can't give.", "These numbers aren't settled, and are only for information. With the Fermi level at the valence-band top, the formation energy came out at 1.70 eV or less at a charge of +1, 2.66 eV or less at 0 and 4.36 eV at −1. A bound isn't a run's energy, but that of the next charge with a weakly bound carrier added.", "With the Fermi level less than 0.14 eV above the valence-band top its energy is below zero, so it would form until it had pushed the Fermi level back.", "The level (+5/+4) lies inside r²SCAN's own valence band, and would leave the gap if it moved with that edge to HSE06's. Each charge's spin was chosen at a k-point that splits degenerate levels, and in PBEsol unless another came close there, so a higher one may be the true one. Only its likeliest places were calculated, so a lower one may have been missed. Only the nearest neighbours are listed, so longer bonds may be left out."], "on_the_method": {"known_error": "This sort of defect wasn't checked systematically, but donors' levels deeper than 0.1 eV were 0.4 eV from measured ones on average, and anion vacancies' 0.6 eV; formation energies were 0.5 eV off for Schottky and Frenkel pairs, nearly all in halides, and a like calculation of neutral oxygen vacancies was 0.8 eV off."}}, "run_times": {"this_property": ["Our DFT code, r²SCAN single point (20 atoms, 24 k-points): 18 s on 4 vCPUs (Intel Xeon).", "Our DFT code, HSE06 single point with band energies (20 atoms, 48 k-points, bands at 3 k-points): 2.5 min on 32 vCPUs (Intel Xeon).", "Our DFT code, r²SCAN single point with band energies (20 atoms, 48 k-points, bands at 4 k-points): 21 s on 4 vCPUs (Intel Xeon).", "Our DFT code, r²SCAN DFPT permittivity and Born charges with their ground state (20 atoms, 24 k-points): 5.8 min on 16 vCPUs (Intel Xeon).", "Our DFT code, r²SCAN DFPT Γ-point phonons with their ground state (20 atoms, 24 k-points): 45 min on 16 vCPUs (Intel Xeon).", "pydefect, finite-size charge corrections, 30 runs: 2 to 3 s each on 4 vCPUs (AMD EPYC), summing to 71 s.", "Its runs, timed or not, include those on the perfect crystal, and any on an element, but not those behind its hull of competing phases."]}}